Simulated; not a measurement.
{"formula": "C16H20O2", "space_group": "P-1", "property": "effective masses", "method": {"name": "r²SCAN+rVV10 without spin–orbit coupling or phonons, as the bare bands' conductivity masses, averaged over each edge's carriers at 300 K", "program": "The DFT code and BoltzTraP2 26.3.1"}, "notes": ["A carrier's mass is the harmonic mean over directions.", "The distance to the next band is the least at one k-point, among the states within 0.1 eV of the edge.", "Coordinates of k are in the reciprocal axes of the conventional cell.", "The remaining notes are on the crystal's structure and ground state.", "In a crystal of molecules, the gap in r²SCAN+rVV10 was typically 35 to 45% narrower than by G₀W₀ in our tests."], "structure": {"cell": {"a": 6.341, "b": 7.364, "c": 7.364, "alpha": 71.6, "beta": 88.06, "gamma": 72.61}, "sites": [["C", "2i", 0.0184, 0.4302, 0.2793], ["C", "2i", 0.0263, 0.9488, 0.2652], ["C", "2i", 0.0664, 0.9777, 0.9253], ["C", "2i", 0.2452, 0.8371, 0.3056], ["C", "2i", 0.2649, 0.3176, 0.3187], ["C", "2i", 0.2925, 0.8582, 0.9738], ["C", "2i", 0.364, 0.2945, 0.1351], ["C", "2i", 0.3808, 0.7911, 0.1608], ["H", "2i", 0.0079, 0.416, 0.8159], ["H", "2i", 0.0613, 0.5629, 0.5887], ["H", "2i", 0.0646, 0.6446, 0.7886], ["H", "2i", 0.0772, 0.0175, 0.6228], ["H", "2i", 0.2795, 0.2148, 0.0744], ["H", "2i", 0.2935, 0.1687, 0.425], ["H", "2i", 0.3167, 0.7832, 0.4517], ["H", "2i", 0.3483, 0.4001, 0.3762], ["H", "2i", 0.3475, 0.4419, 0.0289], ["H", "2i", 0.4471, 0.2966, 0.802], ["O", "2i", 0.4065, 0.8185, 0.8249]], "relaxed_in": "r²SCAN+rVV10", "starting_structure": "a measured one from the Crystallography Open Database"}, "values": {"electron_mass_mₑ": 5.7, "electron_masses_by_direction_mₑ": {"at 6° from a": 2.5, "at 4° from the normal to the ac plane": 12, "at 7° from c": 32}, "electron_density_of_states_mass_mₑ": 9.0, "effective_density_of_conduction_states_at_300_K_per_cm3": 6.8e+20, "conduction_bottom_at": "near k = (0.04, 0.44, 0.17)", "distance_to_the_next_conduction_band_eV": 0.43, "hole_mass_mₑ": 4.5, "hole_masses_by_direction_mₑ": {"at 6° from the normal to the bc plane": 2.1, "at 8° from b": 6.8, "at 6° from the normal to the ab plane": 25}, "hole_density_of_states_mass_mₑ": 4.7, "effective_density_of_valence_states_at_300_K_per_cm3": 2.6e+20, "valence_top_at": "zone-boundary point k = (0, 0, 0.5)", "distance_to_the_next_valence_band_eV": 1.12}, "ground_state": {"method": "r²SCAN+rVV10", "program": "dft", "energy_above_hull_meV_per_atom": 133, "magnetic_order": "none"}, "notes_on_the_results": {"notes": ["The remaining notes are on the crystal's structure and ground state.", "Its volume ends 6% smaller than in the measured structure from which it began. The calculation leaves out thermal and zero-point expansion."], "on_the_method": {"known_error": "We have no test on crystals of molecules or on bands as narrow as its electrons' and holes', whose masses depend strongly on the functional, and whose real carriers often hop as small polarons."}}, "run_times": {"this_property": ["r²SCAN+rVV10 single point with band energies, 5 runs (38 atoms, 36 k-points): from 5 s (bands at 1 k-point) to 17 s (bands at 320 k-points) on 16 vCPUs (AMD EPYC), summing to 55 s.", "BoltzTraP2, band interpolation and Boltzmann transport (38 atoms, 3 bands, 370 irreducible k-points): 3 s on 4 vCPUs (AMD EPYC).", "Together these used 15 vCPU-minutes."]}}